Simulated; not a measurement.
{"formula": "MgBe2As2", "space_group": "P-3m1", "property": "large polarons", "method": {"name": "r²SCAN, by Fröhlich's model and Feynman's solution of it, from the band masses, the Born charges and the vibrations at Γ", "program": "dft", "known_error": "In our tests on six simple semiconductors and halides, the electrons' coupling lay within 20% of the value that follows from measurements in five (listed by Devreese, arXiv:cond-mat/0004497) and was half of it in CuCl (whose measured phonon we took from memory), and holes, edges of d or f bands and compounds of Pb, Bi or Po weren't tested."}, "notes": ["Spin–orbit coupling is left out. Where an edge is made of the levels of As, other than s levels, it can change that carrier's mass severalfold, and the other values change with the mass.", "Masses are in electron masses, at the polar phonons' energy from each band edge, and α is the Fröhlich coupling. The model leaves out short-range forces, which can trap a carrier whatever its α."], "caution": "Some of these results are doubtful; see the notes after them.", "structure": {"cell": {"a": 3.779, "c": 6.416}, "sites": [["Mg", "1a", 0, 0, 0], ["Be", "2d", "1/3", "2/3", 0.375], ["As", "2d", "1/3", "2/3", 0.7362]], "relaxed_in": "r²SCAN", "starting_structure": "a calculated one from the Materials Project"}, "values": {"electron_frohlich_coupling": 0.524, "electron_polaron_binding_meV": 21, "electron_polaron_mass_m_e": 0.34, "hole_frohlich_coupling": 0.684, "hole_polaron_binding_meV": 28, "hole_polaron_mass_m_e": 0.69, "mean_longitudinal_polar_phonon_meV": 41}, "ground_state": {"method": "r²SCAN", "program": "dft", "energy_above_hull_meV_per_atom": 0, "magnetic_order": "none"}, "notes_on_the_results": {"notes": ["ε∞ is 9.40 and ε₀ is 17.9, and 1/ε∞ − 1/ε₀, as a mean over directions, is 0.0504. The longitudinal polar modes that screen most lie between 26 and 62 meV.", "Electrons, at K: the conductivity mass is 0.31, and α uses ⟨√m⟩² = 0.31. Summed over the polar modes, α is 0.52, and with a mean phonon of 41 meV the length √(ħ/2mω) is 17.3 Å. The polaron is bound by 21.4 meV, and its mass is 0.34.", "Holes, at Γ: the conductivity mass is 0.61, and α uses ⟨√m⟩² = 0.53, over 2 bands. Summed over the polar modes, α is 0.68, and with a mean phonon of 41 meV the length √(ħ/2mω) is 13.2 Å. The polaron is bound by 28.2 meV, and its mass is 0.69. With the band's anisotropy, the coupling is taken to add to the polaron's mass as α = 0.75 would in a round band. By direction and band, the masses run from about 0.14 to 1.4 or more, so one mass stands for them only roughly.", "With so narrow a calculated gap, ε∞ and a light band's mass can be far off, and the polarons' values with them.", "The remaining notes are on the crystal's structure and ground state.", "At its size, the gap in r²SCAN is typically 20 to 40% too narrow, by our tests, and can be under half the real one."]}, "run_times": {"this_property": ["r²SCAN DFPT Γ-point phonons, permittivity and Born charges with their ground state (5 atoms, 240 k-points, 648-point k-mesh for the density and further k-points of its own for the field's response): 16 s on 16 vCPUs (AMD EPYC).", "r²SCAN single point with band energies, 2 runs (5 atoms, 320 k-points): 6 s (bands at 70 k-points) and 8 s (bands at 56 k-points) on 4 vCPUs (AMD EPYC).", "Together these used 5.2 vCPU-minutes."]}}